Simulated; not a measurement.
{"formula": "GeNb3S6", "space_group": "P6_3/mcm", "property": "Seebeck coefficient against doping and temperature", "of": {"carriers": "holes"}, "method": {"name": "Boltzmann equation at a constant relaxation time, on HSE06's bands with spin–orbit coupling, as our own script fitted them to its levels and r²SCAN's", "program": "The DFT code and BoltzTraP2 26.3.1", "known_error": "In our tests on five undoped semimetals at 300 K, it had the wrong sign in two, and missed the measured coefficients by 8 to 79 μV/K, while it gave another, Fe₂VAl, a false gap of about 1 eV. In later tests with the DFT code on ScAs and WSi₂, whose bands overlap by over 1 eV, it had the right signs, and missed their small coefficients by up to 7 μV/K. Our only test on a doped crystal whose bands overlap by over 0.1 eV in r²SCAN was Cu₃SbSe₄, which is really a semiconductor, and there it missed measured coefficients by up to 370 μV/K. Our checks add no k-points between the lines that a note describes, so a value can occasionally be off by several times what they show, above all where many bands cross near an edge, as in a supercell."}, "notes": ["Each mass is that of one parabolic band with as many holes and the same conductivity or Seebeck coefficient. Those are of the holes alone, and count the undoped crystal's own among them.", "While one sign of carrier conducts, the coefficient depends on how the relaxation time changes with energy, and not on its length. The second set of values has scattering in proportion to the density of states, which in doped crystals missed measurements by more, nearly always falling short, and sometimes had the wrong sign. Among undoped semimetals it had the measured sign in CoSi, NbP, NbAs, TaAs and ScAs, but on r²SCAN's bands not in Fe₂VAl.", "Doping only moves the Fermi level in the static crystal's bands, which is crude at 10²¹ per cm³. Phonon drag and polarons are left out, and whether the crystal can be so doped or so heated isn't calculated."], "caution": "Some of these results are doubtful; see the notes after them.", "structure": {"cell": {"a": 5.81, "c": 13.557}, "sites": [["Ge", "2b", 0, 0, 0], ["Nb", "2a", 0, 0, 0.25], ["Nb", "4c", "1/3", "2/3", 0.25], ["S", "12k", 0.3339, 0, 0.135]], "relaxed_in": "r²SCAN", "starting_structure": "a measured one from the Crystallography Open Database"}, "values": {"net_doping_per_cm3": [1e+18, 1e+19, 1e+20, 1e+21], "seebeck_coefficient_microvolt_per_K": {"300 K": [10, 10, 10, 8], "600 K": [21, 21, 20, 17], "900 K": [31, 31, 30, 25]}, "seebeck_coefficient_with_scattering_by_density_of_states_microvolt_per_K": {"300 K": [0, 0, -1, -3], "600 K": [-1, -1, -2, -6], "900 K": [-4, -4, -5, -9]}, "seebeck_coefficient_by_axis_microvolt_per_K": {"a": {"300 K": [10, 10, 10, 8], "600 K": [20, 20, 20, 16], "900 K": [30, 30, 29, 23]}, "c": {"300 K": [18, 18, 18, 22], "600 K": [43, 43, 44, 53], "900 K": [77, 77, 77, 85]}}, "conductivity_over_relaxation_time_1e18_per_ohm_m_s": {"300 K": [130, 130, 130, 150], "600 K": [130, 130, 130, 150], "900 K": [130, 130, 130, 140]}, "conductivity_over_relaxation_time_by_axis_1e18_per_ohm_m_s": {"a": {"300 K": [200, 200, 200, 220], "600 K": [190, 190, 190, 210], "900 K": [190, 190, 190, 210]}, "c": {"300 K": [8.8, 8.8, 8.9, 11], "600 K": [9.0, 9.0, 9.2, 11], "900 K": [9.5, 9.5, 9.7, 12]}}, "undoped_seebeck_coefficient_microvolt_per_K": {"300 K": 10, "600 K": 21, "900 K": 31}, "undoped_seebeck_coefficient_with_scattering_by_density_of_states_microvolt_per_K": {"300 K": 0, "600 K": -1, "900 K": -4}, "undoped_seebeck_coefficient_by_axis_microvolt_per_K": {"a": {"300 K": 10, "600 K": 20, "900 K": 30}, "c": {"300 K": 18, "600 K": 43, "900 K": 77}}, "undoped_conductivity_over_relaxation_time_1e18_per_ohm_m_s": {"300 K": 130, "600 K": 130, "900 K": 130}, "undoped_conductivity_over_relaxation_time_by_axis_1e18_per_ohm_m_s": {"a": {"300 K": 200, "600 K": 190, "900 K": 190}, "c": {"300 K": 8.8, "600 K": 9.0, "900 K": 9.5}}, "undoped_carriers_of_each_sign_per_cm3": {"300 K": 3.2e+21, "600 K": 3.2e+21, "900 K": 3.2e+21}, "fermi_level_below_the_valence_band_top_eV": {"300 K": [0.91, 0.91, 0.91, 0.98], "600 K": [0.9, 0.9, 0.91, 0.98], "900 K": [0.89, 0.89, 0.9, 0.97]}, "conductivity_mass_in_electron_masses": {"300 K": [0.95, 0.96, 0.96, 1.1], "600 K": [0.97, 0.97, 0.98, 1.1], "900 K": [1.0, 1.0, 1.0, 1.1]}, "seebeck_mass_in_electron_masses": {"300 K": [0.92, 0.92, 0.91, 0.83], "600 K": [0.95, 0.95, 0.94, 0.88], "900 K": [0.95, 0.95, 0.94, 0.89]}, "highest_power_factor_over_relaxation_time_1e10_W_per_m_K2_s": {"300 K": 1.4, "600 K": 5.8, "900 K": 12}, "doping_at_that_power_factor_per_cm3": {"300 K": 1e+17, "600 K": 1e+17, "900 K": 1e+17}, "seebeck_coefficient_at_that_power_factor_microvolt_per_K": {"300 K": 10, "600 K": 21, "900 K": 31}, "overlap_of_these_bands_eV": 1.71}, "ground_state": {"method": "r²SCAN", "program": "dft", "energy_above_hull_meV_per_atom": 0, "magnetic_order": "none"}, "notes_on_the_results": {"notes": ["The bands are r²SCAN's, corrected by a fit to HSE06's own levels at 48 k-points. Near the edges the fit misses a point that is left out of it by about 18 meV, on average.", "The bands have an overlap of 1.71 eV, against an overlap of 1.44 eV in r²SCAN with spin–orbit coupling. A narrow gap or an overlap can change much with the method, and these results with it. HSE06 was made self-consistent on a thin k-mesh, which can widen a narrow gap by about 0.05 eV.", "The sums count the calculated bands' states within 1.2 eV of the band edges, with BoltzTraP2's limit on the Fermi function's argument (fd._FD_XMAX) set to 60. For the second set, our script finds the mean squared velocity at each energy in bins of 0.005 meV, on up to eight randomly shifted k-meshes.", "BoltzTraP2 interpolated the bands from 1,588 k-points that symmetry leaves distinct, and misses further points in and around the overlap by about 1 meV. The crystal's lattice planes lie up to 13.6 Å apart, so each k-point near a band edge was put on a line of 12 across the zone, at right angles to those planes. As a check, the sums were repeated with lines of half as many, and with a Fourier series that is smoother from one line to the next, and on a coarser mesh of the interpolated bands, each time with other random shifts. That changes the given tables of Seebeck coefficients and conductivities by 3% or less, with a coefficient's size taken as at least 86 μV/K and at most 500.", "If the real crystal has a gap, even HSE06 may leave it too narrow or closed, since the structure was relaxed without one, which can move the bonds that set it.", "The undoped crystal's own electrons and holes change the coefficient by 10 μV/K or more up to 10²¹ per cm³ at 300 K, up to 10²¹ at 600 K and up to 10²¹ at 900 K, and the second set's often at heavier doping and lower temperature too. Those values hang on the overlap, and on giving electrons and holes the same relaxation time.", "The undoped values hang on the overlap, and the coefficient above all on the assumption that electrons and holes have the same relaxation time. At 600 and 900 K the two sets disagree even in its sign, so the bands alone don't settle it.", "The values without an axis are for grains of all orientations side by side. It can conduct under 5% as well along c as it does at best, so the coefficient there is of little use, and a few carriers of the other sign can set it.", "The highest power factor is sought among the dopings of 10¹⁷ to 10²¹ per cm³ that give the coefficient the carriers' own sign, and leave the Fermi level within 0.5 eV of the overlap. At 300, 600 and 900 K it is still rising at one of those limits. At 300, 600 and 900 K its coefficient is under 100 μV/K in size, so the carriers' own conduction of heat would leave a poor thermoelectric."]}, "run_times": {"this_property": ["r²SCAN+SOC single point with band energies, 26 runs (20 atoms, 147 k-points): from 17 s (bands at 4 k-points) to 6.4 min (bands at 82 k-points) on 16 vCPUs, summing to 55 min.", "Gaussian-process model of a hybrid's correction to the bands, 4 runs: 1 to 2 s each on 4 vCPUs (AMD EPYC), summing to 7 s.", "HSE06+SOC single point with band energies, 7 runs (20 atoms, 18 k-points, bands at 6 k-points, light settings): 4.7 to 6.2 min each on 32 vCPUs, summing to 38 min.", "BoltzTraP2, band interpolation and Boltzmann transport, 4 runs (20 atoms, 18 bands): from 31 s to 67 s (both of those: 1,588 irreducible k-points) on 4 vCPUs (AMD EPYC), summing to 3.4 min.", "Together these used 35 vCPU-hours."]}}